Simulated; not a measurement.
{"material": "Re(0001) on MoC(10−10) (tungsten carbide structure)", "family": "metal films on conducting carbides and nitrides", "design": {"metal": "Re(0001)", "substrate": "MoC(10-10)"}, "interface": "Re(0001) on MoC(10−10) (tungsten carbide structure)", "metal_structure": "hcp", "model": "A clean film on a clean face, at 0 K. It is strained to a common cell with at least six of its atoms to a layer, and never to a smaller one or a multiple of that, even where the two lattices match, so it usually meets the face at many different sites. The work of adhesion is the work to part them, or twice the metal's surface energy if that is less. The contact angle follows from it by the Young–Dupré equation.", "method": "r²SCAN+rVV10 with PAW at 450 eV, in the DFT code. The learned potential PET-MAD searched for the face's reconstruction and the film's placing, and DFT relaxed the lowest that it found, with the ceramic's lower half held and the film's outer layers rigid. There is no dipole correction. Each material's crystal and surface energy, and an insulator's band edges, were calculated once beforehand, and aren't among this design's timed runs.", "check_against_measurements": {"summary": "The work of adhesion was compared with published wetting, mostly read at second hand (Samsonov 1980, Xiao 1996, Nicholas 1998, Frage 2002, and others). Nearly all is of liquid drops, whose works were divided by 0.78, the median ratio of the liquids' measured tensions to the calculated surface energies. Only six pairs on these crystals were scored, too few for a verdict. Changes between Ag, Cu, Co and Ni on TiN were 0.89 J/m² off, against 1.68 for predicting none. The one change of substrate was 2.7 J/m² off, against a single doubtful angle for Co on ZrN, so the least change is supported only for a change of metal. On TiN and TiC, Ag, Cu, Co and Sn came out 0.5 to 1.2 J/m² too high. Pairs that reacted in the laboratory or were disputed were left out, though some are allowed here, such as Co on TiC. The angle was not scored, and the height is unchecked. Those six are all on the rock salt structure. Two that were found later, Cu on Mo₂C and Ag on Ti₂SnC, were missed by 0.1 and 0.2 J/m². The second was calculated to wet fully, so its value is just twice silver's surface energy. The other structures are unchecked, as are films of Sb, Bi and compounds.", "properties": {"work of adhesion": {"bar": "missed, with an error in a change of 1.30 J/m² where at most 0.45 was allowed, on 4 independent changes where 8 were needed", "least_change_taken_as_resolved": "1.5 J/m²"}}}, "work_of_adhesion_J_per_m2": 5.63, "work_to_part_J_per_m2": 5.63, "work_to_part_before_sides_relax_J_per_m2": 6.71, "work_to_part_by_PET_MAD_J_per_m2": 5.1, "given_back_as_sides_relax_J_per_m2": {"film": 0.29, "ceramic": 0.79}, "contact_angle_degrees": 41, "metal_surface_energy_J_per_m2": 3.21, "ceramic_surface_energy_mean_of_both_faces_J_per_m2": 3.73, "first_layer_above_highest_ceramic_atom_angstrom": 1.55, "first_layer_to_nearest_ceramic_atom": {"Re–Mo": {"least_angstrom": 2.68, "mean_angstrom": 2.86, "film_atoms": 12, "film_atoms_near_the_least": 10, "near_means_within_angstrom": 0.35}, "Re–C": {"least_angstrom": 2.02, "mean_angstrom": 2.12, "film_atoms": 12, "film_atoms_near_the_least": 12, "near_means_within_angstrom": 0.35}}, "in_the_top_angstrom_of_a_cell_of_the_bare_face": "1 C and 1 Mo", "area_angstrom2": 81.8, "film_principal_strains": [0.0645, -0.024], "angle_as_laid_between_film_shortest_in_plane_bond_and_face_shortest_repeat_degrees": 14.5, "k_mesh": [3, 3, 1], "crystals": ["MoC is indexed in P-6m2, with a = 2.906 Å, c = 2.815 Å, as DFT relaxed it. It started from the Materials Project's entry mp-2305, which PET-MAD relaxed first."], "structure_relaxed_by_PET_MAD": {"cell_angstrom": [[-5.812, 5.63, 0.0], [-8.718, -5.63, 0.0], [0.0, 0.0, 27.754]], "elements": ["Mo", "Mo", "Mo", "Mo", "Mo", "Mo", "Mo", "Mo", "Mo", "Mo", "C", "C", "C", "C", "C", "C", "C", "C", "C", "C", "Mo", "Mo", "Mo", "Mo", "Mo", "Mo", "Mo", "Mo", "Mo", "Mo", "C", "C", "C", "C", "C", "C", "C", "C", "C", "C", "Mo", "Mo", "Mo", "Mo", "Mo", "Mo", "Mo", "Mo", "Mo", "Mo", "C", "C", "C", "C", "C", "C", "C", "C", "C", "C", "Mo", "Mo", "Mo", "Mo", "Mo", "Mo", "Mo", "Mo", "Mo", "Mo", "C", "C", "C", "C", "C", "C", "C", "C", "C", "C", "Re", "Re", "Re", "Re", "Re", "Re", "Re", "Re", "Re", "Re", "Re", "Re", "Re", "Re", "Re", "Re", "Re", "Re", "Re", "Re", "Re", "Re", "Re", "Re", "Re", "Re", "Re", "Re", "Re", "Re", "Re", "Re", "Re", "Re", "Re", "Re", "Re", "Re", "Re", "Re", "Re", "Re", "Re", "Re", "Re", "Re", "Re", "Re"], "positions_angstrom": [[-7.26, -1.406, 5.885], [-10.166, -1.406, 5.885], [-10.166, -4.221, 5.885], [-4.354, 1.409, 5.885], [-7.26, 1.409, 5.885], [-10.166, 1.409, 5.885], [-7.26, -4.221, 5.885], [-13.072, -1.406, 5.885], [-7.26, 4.224, 5.885], [-4.354, -1.406, 5.885], [-8.713, 0.001, 5.5], [-11.619, 0.001, 5.5], [-11.619, -2.814, 5.5], [-5.808, 2.816, 5.5], [-8.713, 2.816, 5.5], [-5.808, -2.814, 5.5], [-8.713, -2.814, 5.5], [-14.525, 0.001, 5.5], [-2.902, 0.001, 5.5], [-5.808, 0.001, 5.5], [-5.812, -2.815, 8.004], [-8.718, -2.815, 8.004], [-5.812, 5.629, 8.004], [-2.906, -0.0, 8.004], [-5.812, -0.0, 8.004], [-8.718, -0.0, 8.004], [-11.624, -0.0, 8.004], [-2.906, 2.814, 8.004], [-5.812, 2.814, 8.004], [-8.718, 2.814, 8.004], [-7.265, -1.408, 8.832], [-10.171, -1.408, 8.832], [-1.453, 1.407, 8.832], [-4.359, 1.407, 8.832], [-7.265, 1.407, 8.832], [-10.171, 1.407, 8.832], [-7.265, -4.222, 8.832], [-4.359, 4.222, 8.832], [-7.265, 4.222, 8.832], [-4.359, -1.408, 8.832], [-7.264, -2.82, 10.52], [-10.175, -2.815, 10.53], [-1.447, 0.005, 10.518], [-4.36, 0.002, 10.477], [-7.266, -0.007, 10.488], [-10.18, -0.004, 10.525], [-13.076, 0.003, 10.542], [-4.356, 2.82, 10.507], [-7.262, 2.816, 10.484], [-4.367, -2.817, 10.493], [-8.736, -1.432, 11.371], [-11.63, -1.408, 11.39], [-2.9, 1.41, 11.338], [-5.814, 1.397, 11.288], [-8.726, 1.379, 11.313], [-11.625, 1.409, 11.381], [-8.71, -4.223, 11.397], [-5.813, 4.225, 11.364], [-2.896, -1.393, 11.296], [-5.816, -1.411, 11.302], [-5.804, -2.8, 13.054], [-8.713, -2.828, 13.092], [-8.742, -5.636, 13.096], [-2.937, -0.013, 13.003], [-5.797, 0.005, 12.969], [-8.7, 0.002, 13.015], [-11.63, 0.006, 13.082], [-11.639, -2.815, 13.072], [-5.825, 2.806, 12.986], [-8.711, 2.805, 12.934], [-7.262, -1.368, 13.72], [-10.228, -1.394, 14.068], [-10.217, -4.272, 13.911], [-4.364, 1.42, 13.671], [-7.292, 1.45, 13.789], [-9.967, 1.424, 14.079], [-7.193, -4.193, 13.975], [-13.15, -1.434, 13.894], [-7.359, 4.109, 14.011], [-4.329, -1.444, 13.689], [-15.198, 5.467, 15.697], [-12.562, 6.27, 15.617], [-9.884, 7.264, 15.7], [-15.88, 2.649, 15.587], [-13.197, 3.526, 15.617], [-10.579, 4.491, 15.638], [-7.715, 5.586, 15.556], [-13.894, 0.82, 15.798], [-11.343, 1.648, 15.628], [-8.589, 2.596, 15.612], [-11.64, 9.423, 15.56], [-17.767, 4.454, 15.621], [-16.245, 4.184, 17.861], [-13.594, 5.11, 17.769], [-10.917, 6.076, 17.844], [-8.255, 7.008, 17.82], [-14.324, 2.339, 17.852], [-11.632, 3.254, 17.811], [-8.972, 4.206, 17.737], [-6.327, 5.122, 17.856], [-12.356, 0.418, 17.831], [-15.512, 7.039, 17.805], [-12.833, 7.939, 17.719], [-10.196, 8.893, 17.812], [-15.146, 5.437, 20.029], [-12.482, 6.375, 20.029], [-9.819, 7.313, 20.029], [-15.873, 2.622, 20.029], [-13.209, 3.56, 20.029], [-10.545, 4.498, 20.029], [-7.881, 5.437, 20.029], [-13.935, 0.745, 20.029], [-11.272, 1.684, 20.029], [-8.608, 2.622, 20.029], [-11.756, 9.19, 20.029], [-17.81, 4.498, 20.029], [-16.276, 4.186, 22.254], [-13.612, 5.124, 22.254], [-10.949, 6.062, 22.254], [-8.285, 7.001, 22.254], [-14.339, 2.309, 22.254], [-11.675, 3.248, 22.254], [-9.011, 4.186, 22.254], [-6.348, 5.124, 22.254], [-12.402, 0.433, 22.254], [-15.55, 7.001, 22.254], [-12.886, 7.939, 22.254], [-10.222, 8.877, 22.254]]}, "structure_relaxed_by_DFT": {"cell_angstrom": [[-5.812, 5.63, 0.0], [-8.718, -5.63, 0.0], [0.0, 0.0, 27.754]], "elements": ["Mo", "Mo", "Mo", "Mo", "Mo", "Mo", "Mo", "Mo", "Mo", "Mo", "C", "C", "C", "C", "C", "C", "C", "C", "C", "C", "Mo", "Mo", "Mo", "Mo", "Mo", "Mo", "Mo", "Mo", "Mo", "Mo", "C", "C", "C", "C", "C", "C", "C", "C", "C", "C", "Mo", "Mo", "Mo", "Mo", "Mo", "Mo", "Mo", "Mo", "Mo", "Mo", "C", "C", "C", "C", "C", "C", "C", "C", "C", "C", "Mo", "Mo", "Mo", "Mo", "Mo", "Mo", "Mo", "Mo", "Mo", "Mo", "C", "C", "C", "C", "C", "C", "C", "C", "C", "C", "Re", "Re", "Re", "Re", "Re", "Re", "Re", "Re", "Re", "Re", "Re", "Re", "Re", "Re", "Re", "Re", "Re", "Re", "Re", "Re", "Re", "Re", "Re", "Re", "Re", "Re", "Re", "Re", "Re", "Re", "Re", "Re", "Re", "Re", "Re", "Re", "Re", "Re", "Re", "Re", "Re", "Re", "Re", "Re", "Re", "Re", "Re", "Re"], "positions_angstrom": [[-7.26, -1.406, 5.885], [-10.166, -1.406, 5.885], [-10.166, -4.221, 5.885], [-4.354, 1.409, 5.885], [-7.26, 1.409, 5.885], [-10.166, 1.409, 5.885], [-7.26, -4.221, 5.885], [-13.072, -1.406, 5.885], [-7.26, 4.224, 5.885], [-4.354, -1.406, 5.885], [-8.713, 0.001, 5.5], [-11.619, 0.001, 5.5], [-11.619, -2.814, 5.5], [-5.808, 2.816, 5.5], [-8.713, 2.816, 5.5], [-5.808, -2.814, 5.5], [-8.713, -2.814, 5.5], [-14.525, 0.001, 5.5], [-2.902, 0.001, 5.5], [-5.808, 0.001, 5.5], [-5.812, -2.815, 8.004], [-8.718, -2.815, 8.004], [-5.812, 5.629, 8.004], [-2.906, -0.0, 8.004], [-5.812, -0.0, 8.004], [-8.718, -0.0, 8.004], [-11.624, -0.0, 8.004], [-2.906, 2.814, 8.004], [-5.812, 2.814, 8.004], [-8.718, 2.814, 8.004], [-7.265, -1.408, 8.832], [-10.171, -1.408, 8.832], [-1.453, 1.407, 8.832], [-4.359, 1.407, 8.832], [-7.265, 1.407, 8.832], [-10.171, 1.407, 8.832], [-7.265, -4.222, 8.832], [-4.359, 4.222, 8.832], [-7.265, 4.222, 8.832], [-4.359, -1.408, 8.832], [-7.26, -2.821, 10.532], [-10.167, -2.817, 10.54], [-1.445, 0.005, 10.528], [-4.359, 0.001, 10.495], [-7.261, -0.006, 10.508], [-10.169, -0.008, 10.536], [-13.074, -0.0, 10.549], [-4.36, 2.817, 10.52], [-7.257, 2.816, 10.503], [-4.362, -2.82, 10.509], [-8.725, -1.422, 11.376], [-11.626, -1.406, 11.385], [-2.9, 1.419, 11.35], [-5.81, 1.398, 11.315], [-8.712, 1.388, 11.337], [-11.61, 1.411, 11.384], [-8.704, -4.227, 11.398], [-5.817, 4.222, 11.371], [-2.897, -1.393, 11.316], [-5.811, -1.407, 11.323], [-5.8, -2.801, 13.037], [-8.703, -2.827, 13.08], [-8.729, -5.639, 13.08], [-2.935, 0.004, 13.002], [-5.794, 0.004, 12.985], [-8.687, -0.007, 13.036], [-11.63, -0.007, 13.062], [-11.634, -2.813, 13.054], [-5.81, 2.796, 13.004], [-8.712, 2.813, 12.946], [-7.267, -1.421, 13.686], [-10.217, -1.378, 14.038], [-10.207, -4.261, 13.918], [-4.346, 1.434, 13.659], [-7.259, 1.428, 13.787], [-9.964, 1.464, 14.076], [-7.183, -4.235, 13.934], [-13.133, -1.425, 13.885], [-7.347, 4.147, 13.969], [-4.348, -1.42, 13.701], [-15.244, 5.506, 15.67], [-12.542, 6.361, 15.643], [-9.941, 7.259, 15.68], [-15.88, 2.706, 15.546], [-13.216, 3.624, 15.626], [-10.597, 4.548, 15.644], [-7.699, 5.609, 15.525], [-13.927, 0.9, 15.77], [-11.391, 1.684, 15.588], [-8.677, 2.589, 15.619], [-11.656, 9.472, 15.554], [-17.772, 4.512, 15.598], [-16.235, 4.25, 17.844], [-13.569, 5.194, 17.746], [-10.856, 6.161, 17.83], [-8.235, 7.082, 17.754], [-14.301, 2.4, 17.811], [-11.628, 3.323, 17.779], [-8.961, 4.255, 17.696], [-6.309, 5.181, 17.817], [-12.355, 0.49, 17.785], [-15.515, 7.088, 17.764], [-12.821, 8.005, 17.695], [-10.177, 8.949, 17.766], [-15.184, 5.483, 19.994], [-12.52, 6.421, 19.994], [-9.856, 7.359, 19.994], [-15.91, 2.668, 19.994], [-13.246, 3.606, 19.994], [-10.583, 4.544, 19.994], [-7.919, 5.483, 19.994], [-13.973, 0.791, 19.994], [-11.309, 1.73, 19.994], [-8.645, 2.668, 19.994], [-11.793, 9.236, 19.994], [-17.848, 4.544, 19.994], [-16.314, 4.232, 22.218], [-13.65, 5.17, 22.218], [-10.986, 6.108, 22.218], [-8.322, 7.047, 22.218], [-14.376, 2.355, 22.218], [-11.713, 3.294, 22.218], [-9.049, 4.232, 22.218], [-6.385, 5.17, 22.218], [-12.439, 0.479, 22.218], [-15.587, 7.047, 22.218], [-12.923, 7.985, 22.218], [-10.26, 8.923, 22.218]]}, "notes_on_the_results": {"warnings": ["The ceramic's top, from which the height is taken, is at its highest C, and 0.42 Å above the bare face's. Of the atoms in its outer 1 Å, 7 of 10 C have risen by 0.13 to 0.42 Å and 1 of 10 Mo has sunk by 0.11 Å. The rest have kept their heights within 0.1 Å."]}, "run_times": ["search of a film's placings with PET-MAD (128 atoms): 100 s on 16 vCPUs (AMD EPYC).", "r²SCAN+rVV10 relaxation of a slab, 5 runs (48 to 128 atoms): 29 to 1,620 s each on 16 vCPUs (AMD EPYC, Intel Xeon)."]}